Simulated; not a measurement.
{"formula": "HfAu6Al", "space_group": "C2/m", "property": "electric field gradients and quadrupole couplings", "method": {"name": "r²SCAN", "program": "dft", "known_error": "These runs use's own PAW data, which differ from the ground state's."}, "notes": ["The gradients are for atoms at rest. Vzz is the tensor's principal value of largest size. A coupling is the size of eQVzz/h, for the isotope's tabulated quadrupole moment Q (Stone, IAEA, INDC(NDS)-0833, 2021). A site's number counts its element's sites in the structure's order.", "Spin–orbit coupling is left out, which can move the gradients at and beside Hf and Au. In our tests it moved some heavy elements' by next to nothing, and Bi's in Bi₂Se₃ by over half."], "caution": "Some of these results are doubtful; see the notes after them.", "values": {"sites": {"Hf": {"Vzz_1e21_V_per_m2": 5.7, "asymmetry": 0.44, "isotope": "177Hf", "quadrupole_coupling_size_MHz": 464, "highest_NQR_line_MHz": 97.5}, "Au1": {"Vzz_1e21_V_per_m2": 9.77, "asymmetry": 0.32, "Vzz_axis": "at 69° to its shortest bond (to Al)", "isotope": "197Au", "quadrupole_coupling_size_MHz": 129, "highest_NQR_line_MHz": 65.8}, "Au2": {"Vzz_1e21_V_per_m2": -4.3, "asymmetry": 0.9, "Vzz_axis": "at 35° to its shortest bond (to Al)", "isotope": "197Au", "quadrupole_coupling_size_MHz": 56.9, "highest_NQR_line_MHz": 32.1}, "Au3": {"Vzz_1e21_V_per_m2": 3.38, "asymmetry": 0.63, "Vzz_axis": "at 52° to its shortest bond (to Al)", "isotope": "197Au", "quadrupole_coupling_size_MHz": 44.7, "highest_NQR_line_MHz": 23.8}, "Al": {"Vzz_1e21_V_per_m2": 1.36, "asymmetry": 0.87, "isotope": "27Al", "quadrupole_coupling_size_MHz": 4.8, "highest_NQR_line_MHz": 1.3}}}, "structure": {"cell": {"a": 9.125, "b": 4.26, "c": 7.903, "beta": 115.24}, "sites": [["Hf", "2a", 0, 0, 0], ["Au", "4i", 0.2337, 0, 0.375], ["Au", "4i", 0.2524, 0, 0.8696], ["Au", "4i", 0.4915, 0, 0.2572], ["Al", "2c", 0, 0, 0.5]], "relaxed_in": "r²SCAN", "starting_structure": "a calculated one from the Alexandria database"}, "ground_state": {"method": "r²SCAN", "program": "dft", "energy_above_hull_meV_per_atom": 57, "magnetic_order": "none"}, "notes_on_the_results": {"notes": ["By Löwdin's projections in the DFT code, Au1's d orbitals hold 9.66 electrons, and dxy + dx²−y² − (dxz + dyz)/2 − dz² is +0.03, with z along the axis of Vzz; Au2's d orbitals hold 9.62 electrons, and dxy + dx²−y² − (dxz + dyz)/2 − dz² is +0.02, with z along the axis of Vzz; Au3's d orbitals hold 9.66 electrons, and dxy + dx²−y² − (dxz + dyz)/2 − dz² is 0.00, with z along the axis of Vzz. These counts move charge from anions to cations, so they compare only between sites with like neighbours, and to about 0.03 electron. A positive imbalance makes Vzz more positive, but uneven p orbitals, which aren't counted, often outweigh it.", "The gradient at Au1, Au2 and Au3 is less sure than the known error says. Those of linear gold(I) were 11 to 38% too small, and those of square-planar gold(III) up to 1.9 mm/s off, most of all where the measured one is near zero.", "At Hf and Al, a coarser mesh of k-points may change the gradient by up to a quarter, or by 0.04 × 10²¹ V/m² where it is small.", "Where the asymmetry is near 1, Vzz's sign and axis say little."]}, "run_times": {"this_property": ["r²SCAN single point with electric field gradients (8 atoms, 2,880 k-points): 47 s on 16 vCPUs (Intel Xeon).", "r²SCAN single point with electric field gradients on a coarser k-mesh as a check (8 atoms, 1,536 k-points): 2.2 min on 4 vCPUs (Intel Xeon).", "r²SCAN single point (8 atoms, 720 k-points): 17 s on 16 vCPUs (AMD EPYC).", "Together these used 26 vCPU-minutes."]}}